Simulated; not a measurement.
{"formula": "Ca10(AsO4)6Se", "space_group": "P-3", "property": "relaxed structure and formation energy", "method": {"name": "r²SCAN", "program": "dft", "known_error": "On oxides and halides in our tests, it missed measured formation enthalpies by 0.07 eV per atom and volumes by 1% on average. Its competing phases and elements may have used any of our builds. Put on one zero, their energies agreed within 0.13 meV per atom in nine of ten, but about one magnetic run in fifty ended in another state."}, "notes": ["A learned potential took the relaxation's first steps, and DFT finished it. No distortion of lower symmetry was looked for, except any that an order of spins or orbitals brings, so the crystal may be unstable against one.", "The hull is built from a list of measured and predicted phases of these elements, in the same method. Most of those were relaxed by a learned potential and then loosely by DFT, which in a few left the potential's cell as it was.", "A label such as Ca1 counts that element's sites, in the structure's order.", "Our list of phases has no other structure of this formula, so none was compared.", "The gap in r²SCAN is typically 20 to 30% too narrow, by our tests."], "values": {"formation_energy_eV_per_atom": -2.508, "energy_above_hull_meV_per_atom": 0, "cohesive_energy_eV_per_atom": 5.16, "band_gap_eV": 3.43, "gap_is_direct": false, "least_direct_gap_eV": 3.45, "density_g_per_cm3": 3.79, "volume_Å3_per_atom": 14.04, "magnetic_order": "none", "dimensions_of_bonding": 3, "is_polar": false, "nearest_neighbours_Å": {"As–O": 1.68, "Ca–O": 2.33, "Ca–Se": 3.07}, "neighbours": {"Ca1": "9 O (3 at 2.42, 3 at 2.45 and 3 at 2.88 Å)", "Ca2": "6 O (3 at 2.33 and 3 at 2.35 Å)", "Ca3": "7 O (5 at 2.35 to 2.59 and 2 at 3.06 to 3.14 Å) and 1 Se at 3.07 Å [1 more O at 3.64 Å]", "As": "4 O (1 at 1.68, 2 at 1.69 and 1 at 1.70 Å) [AsO₄ tetrahedron, angles 104 to 114°]", "O1, O2 and O3": "1 As at 1.68 to 1.70 Å and 3 Ca (2 at 2.35 to 2.45 and 1 at 2.88 to 3.14 Å)", "O4": "1 As at 1.69 Å and 3 Ca (1 at 2.33, 1 at 2.42 and 1 at 2.59 Å)", "Se": "6 Ca at 3.07 Å"}, "shortest_distances_of_other_pairs_Å": {"Ca–As": 3.31, "Ca–Ca": 3.37}, "lowest_mixture_of_other_formulas": [{"formula": "Ca3(AsO4)2", "space_group": "R3", "share_of_atoms": 0.951, "formation_energy_eV_per_atom": -2.496, "structure_is_from": "the Materials Project"}, {"formula": "CaSe", "space_group": "Fm-3m", "share_of_atoms": 0.049, "formation_energy_eV_per_atom": -2.324, "structure_is_from": "the Materials Project"}], "energy_above_that_mixture_meV_per_atom": -21}, "structure": {"cell": {"a": 9.757, "c": 6.983}, "sites": [["Ca", "2d", "1/3", "2/3", 0.0012], ["Ca", "2d", "1/3", "2/3", 0.4845], ["Ca", "6g", 0.019, 0.2628, 0.2588], ["As", "6g", 0.025, 0.3995, 0.7513], ["O", "6g", 0.0712, 0.2932, 0.5997], ["O", "6g", 0.1005, 0.402, 0.9683], ["O", "6g", 0.1158, 0.5932, 0.6871], ["O", "6g", 0.1742, 0.688, 0.252], ["Se", "1a", 0, 0, 0]], "relaxed_in": "r²SCAN", "before_relaxation": {"source": "a guess, made by putting other elements into another crystal's structure, and relaxing or resizing it with learned potentials", "space_group": "P-3", "cell": {"a": 9.811, "c": 7}, "sites": [["Ca", "2d", "1/3", "2/3", 0.0012], ["Ca", "2d", "1/3", "2/3", 0.4848], ["Ca", "6g", 0.0177, 0.2623, 0.2583], ["As", "6g", 0.0247, 0.401, 0.751], ["O", "6g", 0.0718, 0.2959, 0.5996], ["O", "6g", 0.1, 0.4037, 0.968], ["O", "6g", 0.1156, 0.594, 0.6874], ["O", "6g", 0.1736, 0.6873, 0.2527], ["Se", "1a", 0, 0, 0]]}}, "notes_on_the_results": {"notes": ["Through its 9 O, Ca1 shares faces with 2 Ca, edges with 6 Ca and 3 As, and corners with 3 As. Through its 6 O, Ca2 shares faces with 2 Ca, and corners with 6 Ca (Ca–O–Ca 106 to 127°) and 6 As. Through its 7 O and 1 Se, Ca3 shares edges with 8 Ca and 2 As, and corners with 3 Ca and 3 As. Through its 4 O, As shares edges with 3 Ca, and corners with 6 Ca.", "The formation energy is relative to fcc Ca, black As (not its usual form), O₂ molecules and trigonal Se.", "The relaxed crystal is itself among the listed phases, one built by analogy with a form of Ca₁₀P₆O₂₄Se.", "No moments survive from a start with parallel spins.", "The band gap is indirect, from A to Γ. The least direct gap lies at Γ."]}, "run_times": {"relaxation_and_ground_state": ["The learned potential PET-MAD, first guess at the structure, which DFT may not use (41 atoms): 12 s on 4 vCPUs (Intel Xeon).", "r²SCAN single point, 2 runs (41 atoms): 14 s (72 k-points) and 16 s (24 k-points, spin-polarised) on 16 vCPUs (AMD EPYC).", "r²SCAN relaxation (41 atoms, 24 k-points, 4 steps): 16 s on 16 vCPUs (AMD EPYC).", "r²SCAN single point with band energies, 2 runs (41 atoms, 24 k-points): 9 s (bands at 6 k-points) and 12 s (bands at 20 k-points) on 16 vCPUs (AMD EPYC).", "Together these used 19 vCPU-minutes."]}}